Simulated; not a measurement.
{"fragment": "BCl3", "formula": "BCl3", "face": "Mo(110)", "about": "Part of a network of reactions for the thermal atomic layer deposition of Mo on itself. The slab was cut from the crystal at rev-vdW-DF2's lattice (a = 3.149 Å), and is 6.7 Å thick, with its lowest 50% of atoms held. In rev-vdW-DF2's tests of this slab with Cl, CO and an adatom, a finer k-mesh than the energies' moved an energy of adsorption by up to 0.03 eV (1.5%), a wider cell (where the site was the same) by 0.02 eV (0.8%), and more held layers by 0.02 eV (0.9%), where the percentages are of those energies' mean size. ", "method": "Plane-wave PAW DFT. rev-vdW-DF2 made the structures and vibrations, from starts that learned potentials proposed, and r²SCAN+rVV10, optB88-vdW and RPBE are single points on those structures. optB88-vdW is close kin to rev-vdW-DF2, so their agreement shows little, and RPBE has no dispersion, so it binds large fragments too weakly. A star marks what is adsorbed. Each fragment is alone in its cell on a clean face, where a film that grows is crowded and rough. Energies are electronic, with no zero-point energy unless they say so. The slab is Mo64, with its lowest 32 atoms held, in a cell of 1.12 nm² by 25 Å, with a dipole correction. Its k-mesh is 2×2 shifted for structures and 3×3 for energies, which are extrapolated from a Gaussian smearing of 0.2 eV. Each energy had a search for lower electronic states. rev-vdW-DF2's also tested for a magnet, and the other methods have spin only where it found one. Free molecules and solids were relaxed in rev-vdW-DF2 too, in cells and meshes of their own, and each method has one cutoff for them and the slab. Atoms count as bonded within 1.22 times the sum of their covalent radii plus 0.1 Å, and hollows of different stacking aren't told apart. Wavenumbers are with the slab held still, so by the reduced mass the stretch of a bond to one of its atoms is too low, by up to about half where that atom is much the lighter.", "search": "The learned potential PET-MAD relaxed 112 starts, which were made by docking it at random sites. It then tried 64 changes to the lowest. Another learned potential relaxed 144 more starts. DFT relaxed 4 of the proposed structures.", "known_errors": ["Against 9 binding energies of H, O and small molecules on Ru, Rh and Ir, derived from measurements, the mean absolute error was 0.33 eV (29% of the mean size) in rev-vdW-DF2, 0.49 (43%) in r²SCAN+rVV10, 0.33 (29%) in optB88-vdW and 0.29 (25%) in RPBE. In rev-vdW-DF2, all of them were too strong. RPBE's error is mostly that of NH₃ and two alkanes, which it binds too weakly or not at all. In rev-vdW-DF2, 7 differences between them of over 0.2 eV (0.61 on average) were 25% off, and 100% had the right sign. So rev-vdW-DF2 missed our pass mark (0.2 eV and 25%, with differences under 50% off and 85% right in sign). Trends between faces are barely tested. No measured case had a halogen, a precursor or a large ligand, or was on Mo or a compound.", "A random 75 early fragments were searched again, about three times as hard and from another seed. In rev-vdW-DF2 that found a state over 0.1 eV lower (3% of a mean formation energy) in 6 of them, by at most 0.8 eV. The larger ones among them had had about 50 to 65 starts on PET-MAD, where later ones have 112."], "first_starts_that_became_something_else_on_PET-MAD": {"BCl2* + Cl*": 43, "BCl* + 2 Cl*": 15}, "adsorption_energy_eV": {"reaction": "BCl3(g) → BCl3*", "rev-vdW-DF2": -2.15, "r²SCAN+rVV10": -2.38, "optB88-vdW": -2.1, "RPBE": -0.96, "range": "1.42 eV, 75% of their mean size (0.28 eV without RPBE)", "signs": "agree"}, "formation_energy_eV": {"reaction": "3 HCl(g) + BH3(g) → BCl3* + 3 H2(g)", "rev-vdW-DF2": -4.57, "r²SCAN+rVV10": -4.79, "optB88-vdW": -4.52, "RPBE": -3.1, "range": "1.69 eV, 40% of their mean size (0.27 eV without RPBE)", "signs": "agree"}, "desorption": {"about": "Whole, by detailed balance with an ideal gas, assuming that every collision sticks with no barrier, on 15 sites a nm². It may react sooner. The adsorbate's atoms vibrate harmonically on a rigid slab, with imaginary modes and those under 50 cm⁻¹ raised to that, which understates the entropy of what is loosely bound.", "°C": [200, 300, 400], "rev-vdW-DF2_zero_point_change_on_adsorbing_eV": -0.01, "free_energy_of_adsorption_at_10_Pa_eV": {"rev-vdW-DF2": [-0.91, -0.66, -0.41], "r²SCAN+rVV10": [-1.14, -0.89, -0.64], "optB88-vdW": [-0.85, -0.6, -0.36], "RPBE": [0.28, 0.53, 0.78]}, "log10_rate_constant_per_s": {"rev-vdW-DF2": [-5.8, -1.9, 0.7], "r²SCAN+rVV10": [-8.2, -4.0, -1.0], "optB88-vdW": [-5.2, -1.5, 1.1], "RPBE": [6.9, 8.5, 9.6], "range": [15.1, 12.5, 10.6], "range_without_RPBE": [3.0, 2.5, 2.1]}}, "in_rev-vdW-DF2": {"bonded": "Cl to 1 Mo (×3); B to 3 Mo", "bonds_to_the_slab_Å": {"Cl1–Mo(s)": [2.59], "B2–Mo(s)": [2.36, 2.6, 2.6], "Cl3–Mo(s)": [2.54], "Cl4–Mo(s)": [2.54]}, "own_bonds_Å": {"Cl1–B2": 1.9, "B2–Cl3": 1.89, "B2–Cl4": 1.89}, "bader_charge_e": -0.87, "bader_charges_e": {"Cl1": -0.62, "B2": 1.0, "Cl3": -0.63, "Cl4": -0.63}, "work_function_eV": {"clean": 4.84, "with_it": 4.61}, "d_band_centre_of_the_bonded_atoms_when_clean_eV": -0.21, "largest_move_of_a_slab_atom_Å": 0.1, "wavenumbers_cm-1": "58 64 71 169 181 198 201 203 312 461 555 575", "poses_and_their_eV_above_it_on_the_structures_mesh": [["Cl to 1 Mo (×3); B to 3 Mo", 0.0], ["Cl to 1 Mo (×2)", 1.66]], "structure_Å": "Cl1 0.00 0.00 2.62; B2 1.45 -1.03 1.97; Cl3 1.31 -2.79 2.64; Cl4 3.07 -0.30 2.64; Mo(s) 0.31 -0.22 0.06; Mo(s) 1.19 -2.81 0.10; Mo(s) 3.05 -0.18 0.10"}, "run_times": ["a search for a fragment's poses with the learned potential PET-MAD (68 atoms): 309 s on 16 vCPUs (AMD EPYC).", "relaxations with a learned potential, and not DFT (68 atoms): 17 s on one shared H100.", "rev-vdW-DF2 relaxation of a slab, 5 runs (64 to 68 atoms): 29 to 160 s each on 16 vCPUs (AMD EPYC).", "rev-vdW-DF2 single point on a slab, with a search for lower electronic states, 3 runs (64 to 68 atoms): 20 to 413 s each on 16 vCPUs (AMD EPYC).", "r²SCAN+rVV10 single point on a slab, with a search for lower electronic states, 2 runs (64 to 68 atoms): 166 to 214 s each on 16 vCPUs (AMD EPYC).", "optB88-vdW single point on a slab, with a search for lower electronic states, 2 runs (64 to 68 atoms): 41 to 75 s each on 16 vCPUs (AMD EPYC).", "RPBE single point on a slab, with a search for lower electronic states, 2 runs (64 to 68 atoms): 45 to 58 s each on 16 vCPUs (AMD EPYC).", "rev-vdW-DF2 force constants of an adsorbate by finite differences in the DFT code (68 atoms): 448 s on 16 vCPUs (AMD EPYC)."]}